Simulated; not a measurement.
{"formula": "NaMnP", "space_group": "P4/nmm", "property": "relaxed structure and formation energy", "method": {"name": "r²SCAN", "program": "dft", "known_error": "On compounds other than oxides and halides in our tests, it missed measured formation enthalpies by 0.06 eV per atom and volumes by 1.6% on average. Its competing phases and elements may have used any of our builds. Put on one zero, their energies agreed within 0.13 meV per atom in nine of ten, but about one magnetic run in fifty ended in another state."}, "notes": ["A learned potential took the relaxation's first steps, and DFT finished it. No distortion of lower symmetry was looked for, except any that an order of spins or orbitals brings, so the crystal may be unstable against one.", "The hull is built from a list of measured and predicted phases of these elements, in the same method. Most of those were relaxed by a learned potential and then loosely by DFT, which in a few left the potential's cell as it was.", "In our tests the cohesive energies of 22 transition metals missed by 0.4 eV per atom on average, and a compound carries its elements' errors in proportion.", "The formation energy is relative to bcc Na, antiferromagnetic δ-Mn (lower in r²SCAN than its usual form) and black P (measured enthalpies usually start from red P or else from white P, which lies higher).", "Our list of phases has no other structure of this formula, so none was compared.", "r²SCAN can choose the wrong magnetic order, or give one to a crystal that really has none."], "caution": "Some of these results are doubtful; see the notes after them.", "structure": {"origin_choice": 2, "cell": {"a": 4.056, "c": 6.827}, "sites": [["Na", "2c", 0.25, 0.25, 0.3593], ["Mn", "2a", 0.75, 0.25, 0], ["P", "2c", 0.25, 0.25, 0.7962]], "relaxed_in": "r²SCAN", "before_relaxation": {"source": "a calculated one from the Materials Project", "space_group": "P4/nmm", "origin_choice": 2, "cell": {"a": 3.776, "c": 7.109}, "sites": [["Na", "2c", 0.25, 0.25, 0.357], ["Mn", "2a", 0.75, 0.25, 0], ["P", "2c", 0.25, 0.25, 0.8039]]}}, "values": {"formation_energy_eV_per_atom": -0.712, "energy_above_hull_meV_per_atom": 0, "cohesive_energy_eV_per_atom": 3.28, "band_gap_eV": 0.87, "gap_is_direct": false, "least_direct_gap_eV": 1.34, "density_g_per_cm3": 3.22, "volume_Å3_per_atom": 18.72, "magnetic_order": "antiferromagnetic", "kind_of_order_is_decided_in_this_method": true, "net_moment_μB_per_formula_unit": 0.0, "dimensions_of_bonding": 3, "is_polar": false, "nearest_neighbours_Å": {"Mn–P": 2.46, "Na–P": 2.98}, "neighbours": {"Na": "5 P (1 at 2.98 and 4 at 3.06 Å) and 4 Mn at 3.18 Å", "Mn": "4 P at 2.46 Å, 4 Mn at 2.87 Å and 4 Na at 3.18 Å [MnP₄ tetrahedron]", "P": "4 Mn at 2.46 Å and 5 Na (1 at 2.98 and 4 at 3.06 Å)"}, "shortest_distances_of_other_pairs_Å": {"Na–Na": 3.45}, "lowest_mixture_of_other_formulas": [{"formula": "NaMn2P2", "space_group": "I4/mmm", "share_of_atoms": 0.417, "formation_energy_eV_per_atom": -0.616, "structure_is_by_analogy": true}, {"formula": "Na3P", "space_group": "P6_3/mmc", "share_of_atoms": 0.333, "formation_energy_eV_per_atom": -0.469, "structure_is_from": "the Materials Project"}, {"formula": "Mn2P", "space_group": "Pnma", "share_of_atoms": 0.25, "formation_energy_eV_per_atom": -0.553, "structure_is_by_analogy": true}], "energy_above_that_mixture_meV_per_atom": -161}, "measured": ["The measured ordered moment of its Mn atoms is 3.63 μB, at 15 K, by neutron diffraction (quoted by Schucht et al., Zeitschrift für anorganische und allgemeine Chemie, 1999). The order that was measured isn't listed here, so this moment says nothing for or against the calculated order.", "An ordered moment that is measured by neutrons includes the orbital part, and in an antiferromagnet is lowered by zero-point fluctuations of the spins, while a calculated one is the spin within a sphere.", "Measured: density 3.13 g/cm³ (Cu2Sb type, measured density)."], "notes_on_the_results": {"notes": ["Through its 5 P, Na shares edges with 8 Na and 4 Mn, and corners with 4 Na (Na–P–Na 139°) and 12 Mn. Through its 4 P, Mn shares edges with 4 Na and 4 Mn, and corners with 12 Na and 4 Mn (Mn–P–Mn 111°).", "The Mn₂P in the mixture lies 18 meV per atom below a measured form, which is in space group P-62m (COD 1539073).", "The band gap is indirect, from Γ to M. The least direct gap lies at Γ.", "Without a U, the gap in r²SCAN of a compound with moments on an open d shell can be several times too narrow."]}, "run_times": {"relaxation_and_ground_state": ["r²SCAN single point, 35 runs: from 6 s (6 atoms, 300 k-points, light settings) to 20 s (6 atoms, 720 k-points, spin-polarised) on 4 vCPUs (AMD EPYC), summing to 6.5 min.", "r²SCAN single point, 9 runs (spin-polarised, light settings): from 6 s (12 atoms, 192 k-points) to 15 s (24 atoms, 144 k-points) on 16 vCPUs (AMD EPYC), summing to 81 s.", "r²SCAN relaxation, 10 runs (spin-polarised): from 5 s (12 atoms, 100 k-points, 2 steps) to 17 s (24 atoms, 48 k-points, 6 steps) on 16 vCPUs (AMD EPYC), summing to 96 s.", "r²SCAN relaxation, 4 runs (6 atoms, spin-polarised): from 10 s (150 k-points, 2 steps) to 20 s (192 k-points, 7 steps) on 4 vCPUs (AMD EPYC), summing to 62 s.", "r²SCAN single point with band energies, 2 runs (6 atoms, 392 k-points, spin-polarised): 18 s (bands at 23 k-points) and 34 s (bands at 124 k-points) on 4 vCPUs (AMD EPYC).", "Together these used 81 vCPU-minutes."]}}